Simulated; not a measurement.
{"material": "amorphous Ta₇₇Al₂₃ oxide", "nominal_atomic_percent": {"Al": 7.03, "O": 69.42, "Ta": 23.55}, "how_its_cells_were_made": "The learned potential PET-MAD-S 1.6 cooled 6 melts of about 98 atoms (starting temperature 4100 to 4400 K) at 91 to 97 K/ps, with its pressure corrected to DFT's, to 45% of their starting temperature, and then to 300 K in a few ps. VASP, in r²SCAN+rVV10 without spin, then relaxed each glass's atoms and volume at 0 K. Springs kept the hot anions from pairing. So fast a quench leaves more disorder than a real glass has, and the composition may really crystallise or unmix.", "cells": 6, "density": {"method": "The volume that VASP's r²SCAN+rVV10 gave after the learned potential's quench.", "known_error": "It was 4% from the measured density (root mean square) in 45 oxide glasses and dense films.", "g_per_cm3": 6.7}, "thermal_conductivity": {"method": "Calculated by the harmonic theory of Allen and Feldman, in r²SCAN+rVV10 without spin, by our plane-wave PAW DFT code. That relaxed each cell's atoms again at its volume, to 0.003 eV/Å, and found its force constants by perturbation theory, at 500 eV and Γ. They were interpolated to 4×4×4 wavevectors, with the long-ranged forces of the Born charges. A mode's diffusivity sums its couplings to the others by the heat flux, and we gave that sum's delta function a Gaussian's standard deviation of 1.1 to 1.2 meV, which is four spacings of the lower half of the modes. The modes have Bose–Einstein statistics, and the structure is frozen at every temperature. Anharmonicity, the long free paths of sound waves, any electrons' heat and a film's interfaces are left out.", "known_error": "It usually reads low, and it failed its check on films. For about 55 bulk oxide glasses at room temperature, it gave a median 0.8 of the measured value, and 0.65 to 1.1 for eight in ten. About a quarter of those were measured as diffusivities, which we multiplied by our own heat capacities. For 19 oxide and nitride films the median was 0.8 too, but that range was 0.5 to 1.6, and it predicted the changes between one laboratory's films no better than assuming none. In–Zn and In–Ga–Zn oxides read 0.45 to 0.75, and no oxide of Hf or Zr could be checked. Other temperatures are nearly unchecked, and the cold values can be much lower still, as Si₃N₄'s was at 100 K.", "numerical_tests": "In tests on three to fourteen oxide cells each, other k-points, a higher cutoff or HSE06 moved the value at 300 K by under 2%. Twice the atoms moved Al₂O₃'s by 2%, and SiO₂'s by −1 ± 8%. VASP's force constants, with our own sum, agreed within 3% in two cells.", "cautions": ["Some of these results are doubtful; see the notes after them."], "at_300_k_w_per_m_k": 0.657, "its_standard_error_over_the_cells": 0.02, "by_cell_at_300_k_w_per_m_k": {"1": 0.754, "2": 0.601, "3": 0.643, "4": 0.685, "5": 0.622, "6": 0.637}, "thermal_diffusivity_at_300_k_mm2_per_s": 0.303, "by_temperature_w_per_m_k": {"100 K": 0.342, "150 K": 0.46, "200 K": 0.545, "250 K": 0.609, "300 K": 0.657, "400 K": 0.723, "500 K": 0.762, "600 K": 0.787}, "notes_on_the_results": {"cautions": ["In cell 1, some interpolated modes away from Γ are imaginary, and are left out."]}}, "minimum_thermal_conductivity": {"method": "Cahill and Pohl's formula, for comparison, with the speeds of sound from Voigt's averages of VASP's r²SCAN+rVV10 elastic constants. For those a learned potential proposed how the ions follow a strain.", "known_error": "For about 75 oxides and nitrides, the value at 300 K was a median 1.0 times the measured one, and 0.7 to 1.6 for eight in ten. Such cells' Young's moduli average about a fifth under the measured ones, so the speeds are probably a tenth low.", "longitudinal_and_transverse_speeds_km_per_s": [4.05, 2.26], "at_300_k_w_per_m_k": 0.77, "at_high_temperature_w_per_m_k": 0.83}, "thermodynamics": {"method": "Our harmonic sums over the same r²SCAN+rVV10 modes of our DFT code, at constant volume.", "known_error": "They weren't checked against measurements. They leave out anharmonicity, expansion, the glass transition and the configurational entropy.", "heat_capacity_j_per_g_k": {"100 K": 0.137, "150 K": 0.202, "200 K": 0.253, "250 K": 0.293, "300 K": 0.323, "400 K": 0.365, "500 K": 0.39, "600 K": 0.406}, "vibrational_entropy_at_300_k_j_per_k_and_mole_of_atoms": 19.4, "zero_point_energy_mev_per_atom": 75.4}, "vibrations": {"method": "Our sums over the same harmonic r²SCAN+rVV10 modes and Allen–Feldman diffusivities of our DFT code, with the cells pooled. A participation ratio is 1 where all atoms share a mode's energy equally.", "known_error": "They weren't checked against measurements. In four cells of various glasses, VASP's wavenumbers agreed within about 5 cm⁻¹ (root mean square). So small a cell describes the lowest band poorly, and overstates a localised mode's participation ratio.", "columns": ["per cent of the modes", "their mean diffusivity in mm²/s", "per cent of the conductivity at 300 K", "their mean participation ratio at Γ", "per cent of the infrared intensity at Γ, by the Born charges of every cell"], "by_wavenumber_per_cm": {"0 to 100": [10.3, 0.514, 24.1, 0.23, 0.7], "100 to 200": [16.7, 0.324, 23.7, 0.34, 3.4], "200 to 300": [15.9, 0.304, 19.6, 0.39, 11.0], "300 to 400": [13.7, 0.272, 13.6, 0.35, 10.6], "400 to 500": [11.1, 0.168, 6.0, 0.24, 9.8], "500 to 600": [8.1, 0.151, 3.3, 0.17, 14.7], "600 to 700": [7.6, 0.227, 3.8, 0.19, 22.7], "700 to 800": [5.9, 0.268, 2.7, 0.19, 15.2], "800 to 900": [4.3, 0.33, 1.9, 0.21, 6.6], "900 to 1000": [5.0, 0.224, 1.2, 0.14, 4.5], "1000 to 1100": [1.3, 0.121, 0.1, 0.09, 0.8]}}, "dielectric_response": {"method": "Perturbation theory in r²SCAN+rVV10 by our DFT code, on a shifted 2×2×2 mesh, with the ions' part from the harmonic modes at Γ. One soft mode can dominate that part in a cell, so these are medians over every cell.", "known_error": "These weren't themselves checked against measurements. In 356 oxide cells both constants were a median 2% above those of a method in VASP, whose static constant erred by about 25% against measured oxides. That one was 1.6 to 1.8 times too high for five of nine films with much La or Zr, and only 0.4 to 0.6 of the four highest measured constants, those of Nb₂O₅, SrTa₂O₆, LaLuO₃ and a bismuth borate.", "electronic_dielectric_constant": 3.8, "static_dielectric_constant": 14.2, "mean_born_charges_e": {"Al": 3.3, "O": -2.28, "Ta": 5.73}}, "run_times": ["r²SCAN+rVV10 relaxation, perturbation theory with a field and Allen–Feldman sums in our DFT code, 6 runs (98 atoms): 444 to 591 s each on 16 vCPUs (AMD EPYC)."]}